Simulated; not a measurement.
{"formula": "Ho3Ga5O12", "space_group": "Ia-3d", "property": "phonon spectrum", "method": {"name": "harmonic phonons by finite displacements in r²SCAN", "program": "Our DFT code for the forces and phonopy 4.13 for the interpolation, with our own scripts for the force constants and sums", "known_error": "In our tests of r²SCAN on insulators without moments, the highest optical frequency at Γ, without any longitudinal shift, was typically 1.3% from the measured one (91 crystals) and the entropy at 298 K 1.2% (62), with nine in ten within about 6 and 4%, but one soft polar mode was 30% too low."}, "notes": ["The force constants are from frozen waves at 2 distinct wavevectors, on a superlattice that is at least 12 Å across.", "The LO–TO splitting is from Born charges and ε∞ found by perturbation theory in our DFT code with r²SCAN.", "The sums over the modes are given whether or not the crystal survives to each temperature, and leave out anharmonicity and thermal expansion.", "The sums also lack the part of the 4f electrons that are held in the core.", "An instability between the calculated wavevectors could be missed, as could a weak one to a uniform strain.", "The Debye temperature is that of a Debye spectrum with the same mean frequency, and can lie far from the usual one, which rests on the sound waves.", "The dispersion's lines are in the reciprocal axes of the conventional cell, and run from Γ up to the wave that doubles the primitive cell. A point with * is interpolated, which is least sure for the lowest branches, and can make a real mode imaginary. At ζ = 0 the longitudinal modes have their shift for that direction. Only the lowest and the highest modes are listed, and … stands for the rest.", "Our tests of these vibrations against measurement had no crystal with a partly filled 4f shell in the core.", "The remaining notes are on the crystal's structure and ground state.", "Ho is calculated as trivalent, with its 4f electrons held in the core, so their moment and levels are left out. Its PAW file is pslibrary's, regenerated with an added f projector that was set by agreement with VASP.", "The gap in r²SCAN is usually too narrow, but the 4f levels that are left out, above all Pr's and Tb's, can really lie inside a wide gap, and make the real one narrower still."], "values": {"has_imaginary_modes": false, "highest_frequency_cm-1": 755, "optical_frequencies_at_gamma_cm-1": [84, 84, 84, 92, 92, 92, 98, 98, 98, 101, 101, 101, 104, 104, 104, 107, 107, 107, 111, 111, 115, 115, 115, 117, 119, 125, 125, 125, 139, 139, 139, 140, 140, 145, 145, 145, 147, 147, 147, 150, 150, 150, 161, 161, 161, 165, 165, 167, 167, 167, 179, 179, 179, 181, 181, 181, 191, 191, 191, 197, 197, 197, 216, 218, 221, 221, 221, 225, 225, 228, 228, 228, 236, 236, 236, 238, 238, 238, 254, 254, 254, 256, 256, 256, 257, 257, 261, 269, 270, 270, 270, 272, 272, 285, 285, 285, 288, 288, 288, 300, 300, 308, 308, 308, 309, 309, 309, 314, 322, 324, 324, 324, 327, 327, 327, 331, 331, 331, 337, 337, 338, 338, 338, 349, 350, 350, 350, 357, 357, 360, 368, 368, 368, 373, 373, 373, 375, 375, 375, 388, 388, 388, 397, 398, 398, 398, 400, 400, 413, 413, 413, 414, 414, 414, 418, 418, 418, 429, 429, 446, 469, 469, 469, 476, 476, 481, 481, 481, 488, 488, 488, 488, 488, 489, 489, 489, 499, 499, 499, 513, 513, 513, 513, 513, 519, 519, 519, 534, 560, 579, 579, 579, 593, 593, 593, 601, 601, 601, 604, 604, 604, 614, 614, 614, 627, 627, 627, 644, 644, 645, 645, 662, 662, 662, 672, 672, 672, 689, 689, 693, 693, 693, 709, 709, 728, 728, 728, 730, 730, 730, 731, 745, 749, 753, 754, 754, 754], "frequencies_at_zone_boundary_cm-1": {"H": [80, 80, 80, 80, 80, 80, 81, 81, 81, 81, 82, 82, 107, 107, 107, 107, 107, 107, 107, 107, 107, 107, 120, 120, 120, 120, 129, 129, 129, 129, 129, 129, 139, 139, 139, 139, 139, 139, 145, 145, 145, 145, 145, 145, 150, 150, 159, 159, 171, 171, 171, 171, 180, 180, 180, 180, 180, 180, 184, 184, 184, 184, 184, 184, 197, 197, 224, 224, 224, 224, 224, 224, 228, 228, 234, 234, 234, 234, 234, 234, 251, 251, 251, 251, 262, 262, 262, 262, 262, 262, 278, 278, 279, 279, 279, 279, 279, 279, 297, 297, 297, 297, 297, 297, 313, 313, 313, 313, 313, 313, 323, 323, 323, 323, 338, 338, 338, 338, 339, 339, 339, 339, 339, 339, 347, 347, 347, 347, 347, 347, 360, 360, 361, 361, 361, 361, 361, 361, 369, 369, 369, 369, 369, 369, 380, 380, 393, 393, 393, 393, 397, 397, 397, 397, 397, 397, 456, 456, 456, 456, 456, 456, 466, 466, 466, 466, 466, 466, 486, 486, 486, 486, 488, 488, 488, 488, 488, 488, 502, 502, 502, 502, 502, 502, 516, 516, 527, 527, 527, 527, 527, 527, 579, 579, 579, 579, 596, 596, 596, 596, 616, 616, 616, 616, 616, 616, 620, 620, 620, 620, 620, 620, 668, 668, 668, 668, 668, 668, 683, 683, 706, 706, 706, 706, 706, 706, 723, 723, 723, 723, 723, 723, 728, 728, 750, 750, 750, 750, 750, 750]}, "dispersion_cm-1": {"(ζ, 0, 0)": {"ζ = 0": [0, 0, 0, 84, 84, 84, 92, 92, 92, 98, 98, 98, 101, 101, 101, 104, 104, 104, 107, 107, 110, 111, 111, 115, 115, 117, 117, 119, 125, 125, 125, 139, 139, 139, "…", 731, 745, 749, 753, 754, 754, 754], "ζ = 1/2*": [46, 46, 80, 81, 84, 84, 85, 87, 87, 91, 93, 97, 97, 101, 101, 102, 104, 104, 107, 109, 112, 112, "…", 732, 732, 746, 748, 752, 752, 753, 753], "ζ = 1": [80, 80, 80, 80, 80, 80, 81, 81, 81, 81, 82, 82, 107, 107, 107, 107, 107, 107, 107, 107, 107, 107, 120, 120, 120, 120, 129, 129, 129, 129, 129, 129, 139, 139, 139, 139, 139, 139, 145, 145, 145, 145, 145, 145, 150, 150, 159, 159, 171, 171, 171, 171, 180, 180, 180, 180, 180, 180, 184, 184, 184, 184, 184, 184, 197, 197, 224, 224, 224, 224, 224, 224, "…", 683, 683, 706, 706, 706, 706, 706, 706, 723, 723, 723, 723, 723, 723, 728, 728, 750, 750, 750, 750, 750, 750]}, "(ζ, ζ, 0)": {"ζ = 0": [0, 0, 0, 84, 84, 84, 92, 92, 92, 98, 98, 98, 101, 101, 101, 104, 104, 104, 107, 107, 110, 111, 111, 115, 115, 117, 117, 119, 125, 125, 125, 139, 139, 139, "…", 731, 745, 749, 753, 754, 754, 754], "ζ = 1/4*": [34, 34, 59, 81, 82, 86, 88, 90, 93, 94, 97, 99, 100, 100, 101, "…", 748, 752, 752, 754, 755], "ζ = 1/2*": [62, 62, 64, 64, 87, 87, 88, 88, 96, 96, 98, 98, 99, 99, 102, 102, 107, 107, 110, 110, 111, 111, 115, 115, 119, 119, 123, 123, 128, 128, "…", 726, 726, 735, 735, 748, 748, 749, 749, 755, 755]}, "(ζ, ζ, ζ)": {"ζ = 0": [0, 0, 0, 84, 84, 84, 92, 92, 92, 98, 98, 98, 101, 101, 101, 104, 104, 104, 107, 107, 110, 111, 111, 115, 115, 117, 117, 119, 125, 125, 125, 139, 139, 139, "…", 731, 745, 749, 753, 754, 754, 754], "ζ = 1/2*": [72, 72, 72, 72, 79, 79, 79, 79, 98, 98, 98, 98, 100, 100, 100, 100, 108, 108, 108, 108, 118, 118, 118, 118, 122, 122, 122, 122, 129, 129, 129, 129, 136, 136, 136, 136, 142, 142, 142, 142, 144, 144, 144, 144, 152, 152, 152, 152, 163, 163, 163, 163, 166, 166, 166, 166, 185, 185, 185, 185, "…", 698, 698, 698, 698, 706, 706, 706, 706, 723, 723, 723, 723, 742, 742, 742, 742, 754, 754, 754, 754], "ζ = 1": [80, 80, 80, 80, 80, 80, 81, 81, 81, 81, 82, 82, 107, 107, 107, 107, 107, 107, 107, 107, 107, 107, 120, 120, 120, 120, 129, 129, 129, 129, 129, 129, 139, 139, 139, 139, 139, 139, 145, 145, 145, 145, 145, 145, 150, 150, 159, 159, 171, 171, 171, 171, 180, 180, 180, 180, 180, 180, 184, 184, 184, 184, 184, 184, 197, 197, 224, 224, 224, 224, 224, 224, "…", 683, 683, 706, 706, 706, 706, 706, 706, 723, 723, 723, 723, 723, 723, 728, 728, 750, 750, 750, 750, 750, 750]}}, "density_of_states": {"bin_width_cm-1": 40, "percent_of_modes": [0, 2, 9, 9, 6, 7, 7, 6, 9, 7, 4, 5, 7, 2, 3, 5, 2, 5, 5]}, "mean_frequency_cm-1": 361, "mean_frequency_by_element_cm-1": {"Ho": 135, "Ga": 251, "O": 464}, "debye_temperature_of_the_mean_frequency_K": 693, "widest_gap_cm-1": 19, "branch_groups": [{"branches": 192, "range_cm-1": [0, 560], "kinetic_energy_percent": {"O": 52, "Ga": 29, "Ho": 19}}, {"branches": 48, "range_cm-1": [579, 755], "kinetic_energy_percent": {"O": 91}}], "zero_point_energy_meV_per_atom": 67.2, "vibrational_free_energy_meV_per_atom": {"50 K": 67, "100 K": 66, "200 K": 57, "298 K": 41, "600 K": -43, "1000 K": -211}, "vibrational_entropy_J_per_K_mol_atoms": {"50 K": 1.1, "100 K": 4.4, "200 K": 12.1, "298 K": 19.0, "600 K": 33.9, "1000 K": 46.0}, "isochoric_heat_capacity_J_per_K_mol_atoms": {"50 K": 2.6, "100 K": 7.6, "200 K": 15.0, "298 K": 19.0, "600 K": 23.1, "1000 K": 24.2}, "isochoric_specific_heat_at_298_K_J_per_g_K": 0.367, "mean_on_site_force_constant_N_per_m": {"Ho": 220, "Ga": 339, "O": 228}, "rms_displacement_along_one_axis_at_298_K_Å": {"Ho": 0.062, "Ga": 0.061, "O": 0.07}, "rms_displacement_along_one_axis_at_0_K_Å": {"Ho": 0.03, "Ga": 0.035, "O": 0.052}}, "structure": {"cell": {"a": 12.233}, "sites": [["Ho", "24c", 0.125, 0, 0.25], ["Ga", "16a", 0, 0, 0], ["Ga", "24d", 0.375, 0, 0.25], ["O", "96h", 0.0272, 0.0561, 0.6501]], "relaxed_in": "r²SCAN", "starting_structure": "a measured one from the Crystallography Open Database"}, "ground_state": {"method": "r²SCAN", "program": "our DFT code", "energy_above_hull_meV_per_atom": 0, "magnetic_order_without_4f_moments": "none"}, "notes_on_the_results": {"notes": ["The optical frequencies at Γ are without the shift of the longitudinal modes, which takes none above the highest.", "The zone's boundary is listed only where a wave doubles the cell. The softest mode there has 63% of its kinetic energy on Ho, 26% on Ga and 11% on O. Ho moves furthest."]}, "run_times": {"this_property": ["Our DFT code, r²SCAN single point (80 atoms, 16 k-points): 29 s on 4 vCPUs (AMD EPYC).", "Our DFT code, r²SCAN single point, 18 runs: from 26 s (80 atoms, 16 k-points) to 3.7 min (160 atoms, 2×2×2 k-mesh) on 16 vCPUs, summing to 18 min.", "Our DFT code, r²SCAN DFPT permittivity and Born charges with their ground state (80 atoms, 3×3×3 k-mesh): 5.7 min on 16 vCPUs (AMD EPYC).", "phonopy, phonon spectrum and thermal properties from given force constants (80 atoms): 12 s on 4 vCPUs (AMD EPYC).", "phonopy, phonon density of states from given force constants (80 atoms): 4 s on 4 vCPUs (AMD EPYC).", "phonopy, phonon dispersion from given force constants (80 atoms): 3 s on 4 vCPUs (AMD EPYC).", "Together these used 6.3 vCPU-hours."]}}